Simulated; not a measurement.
{"formula": "KAgZrSeS2", "space_group": "P2_1/m", "property": "refractive index and optical absorption", "method": {"name": "r²SCAN by independent particles, moved to HSE06's gap, without excitons, local fields, phonons or spin–orbit coupling", "program": "dft", "known_error": "In our tests on 54 crystals with direct gaps over 1.2 eV, it missed the refractive index measured below the gap by 3% on average, while Abbe numbers were about a quarter too high, and absorption near the edge was often only half the measured."}, "notes": ["The onsets share the error of HSE06's gap. In our tests on nine compounds of Cu with an early transition metal, HSE06 was usually too wide, by 0.3 eV on average, and in two such oxides of Ag it was within 0.25.", "The remaining notes are on the crystal's structure and ground state.", "r²SCAN puts Cu's and Ag's filled d levels too high, so such a compound's gap is typically 0.6 to 1.1 eV too narrow, and can close."], "caution": "Some of these results are doubtful; see the notes after them.", "structure": {"cell": {"a": 8.313, "b": 3.88, "c": 9.579, "beta": 108.85}, "sites": [["K", "2e", 0.2264, 0.25, 0.2522], ["Ag", "2e", 0.0742, 0.25, 0.6056], ["Zr", "2e", 0.6814, 0.25, 0.1544], ["Se", "2e", 0.7272, 0.25, 0.4424], ["S", "2e", 0.1224, 0.25, 0.8756], ["S", "2e", 0.5398, 0.25, 0.8666]], "relaxed_in": "r²SCAN", "starting_structure": "a calculated one from the Open Quantum Materials Database"}, "values": {"refractive_index_at_long_wavelengths": 2.57, "electronic_permittivity": 6.62, "refractive_index_at_589_nm": 2.94, "refractive_index_at_589_nm_by_polarisation": {"at 18° from a": 2.62, "along b": 3.05, "at 37° from c": 3.13}, "birefringence_at_long_wavelengths": 0.311, "birefringence_at_589_nm": 0.509, "abbe_number": null, "onset_of_direct_absorption_at_1_per_μm_eV": 2.03, "onset_above_band_gap_eV": 0.94, "onset_of_direct_absorption_at_10_per_μm_eV": 2.62, "direct_absorption_at_589_nm_per_μm": 1.6, "efficiency_of_an_ideal_solar_cell_0.5_μm_thick_by_direct_absorption_percent": 15.5}, "ground_state": {"method": "r²SCAN", "program": "dft", "energy_above_hull_meV_per_atom": 0, "magnetic_order": "none"}, "notes_on_the_results": {"notes": ["Every transition is moved up by 0.48 eV, which makes the least direct gap 1.17 eV, as in HSE06. The band gap in HSE06 is 1.09 eV, and without phonons nothing is absorbed between the two.", "The transition across r²SCAN's least direct gap, at Γ, is forbidden or nearly so: its Kane energy 2|p|²/m is under 0.01 eV. The first transition at that point whose mean Kane energy is 1 eV or more lies 1.71 eV higher.", "Direct absorption that is under 1 per μm, but can still matter in a thick piece, begins at the least direct gap of 1.17 eV.", "Some polarisation reaches 1 per μm at 1.94 eV, and at 2.33 eV all of them do, a spread of 0.40 eV. The first polarisation lies along b and the last at 22° from a, 90° apart.", "Up to 8 eV, the mean ε₂, smoothed by 0.1 eV, has peaks of 8.5 at 3.6 eV, 7.8 at 5.6 eV and 7.1 at 6.6 eV.", "Light of 589 nm lies above the direct gap, so the index there is the real part of a complex one, which we haven't tested and which can change fast with the wavelength. The mean index rises by 0.2968 from 656 to 486 nm, for an Abbe number of 6.6, which doesn't count, since the crystal absorbs at or near those wavelengths.", "Sunlight (AM1.5G) offers 44.4 mA/cm² above the band gap of 1.09 eV, of which a film 500 nm thick on a mirror, with no reflection at its front, absorbs 21.7 by direct transitions. With only the radiative loss of a perfect absorber with that gap, a film's efficiency would be 15.5%."]}, "run_times": {"this_property": ["HSE06 single point with band energies (12 atoms, 48 k-points, bands at 2 k-points): 30 s on 16 vCPUs (AMD EPYC).", "HSE06 single point (12 atoms, 48 k-points): 24 s on 16 vCPUs (AMD EPYC).", "r²SCAN single point with independent-particle optics (12 atoms, 120 k-points, 60-point k-mesh for the optics, 132 bands, k·p interpolation between the k-points): 1.9 min on 4 vCPUs (Intel Xeon).", "r²SCAN single point with independent-particle optics (12 atoms, 120 k-points, 1 k-point for the optics, 29 empty bands): 49 s on 4 vCPUs (Intel Xeon).", "Together these used 25 vCPU-minutes."]}}